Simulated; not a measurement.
{"formula": "Ca2SnSe4", "space_group": "Pbam", "property": "relaxed structure and formation energy", "method": {"name": "r²SCAN+rVV10", "program": "dft"}, "notes": ["A learned potential took the relaxation's first steps, and DFT finished it. No distortion of lower symmetry was looked for, except any that an order of spins or orbitals brings, so the crystal may be unstable against one.", "The values with spin–orbit coupling rest on a further run, with no atom moved. All the others leave it out.", "The hull is built from a list of measured and predicted phases of these elements, in the same method. Most of those were relaxed by a learned potential and then loosely by DFT, which in a few left the potential's cell as it was.", "A label such as Se1 counts that element's sites, in the structure's order.", "The formation energy is relative to fcc Ca, grey Sn and trigonal Se."], "caution": "Some of these results are doubtful; see the notes after them.", "structure": {"cell": {"a": 7.417, "b": 11.839, "c": 4.124}, "sites": [["Ca", "4g", 0.0972, 0.3149, 0], ["Sn", "2b", 0, 0, 0.5], ["Se", "4g", 0.2383, 0.0517, 0], ["Se", "4h", 0.1245, 0.7928, 0.5]], "relaxed_in": "r²SCAN+rVV10", "before_relaxation": {"source": "a calculated one from the Alexandria database", "space_group": "Pbam", "cell": {"a": 7.515, "b": 11.91, "c": 4.186}, "sites": [["Ca", "4g", 0.0996, 0.3136, 0], ["Sn", "2b", 0, 0, 0.5], ["Se", "4g", 0.2378, 0.0516, 0], ["Se", "4h", 0.1243, 0.7908, 0.5]]}}, "values": {"formation_energy_eV_per_atom": -1.476, "energy_above_hull_meV_per_atom": 49, "cohesive_energy_eV_per_atom": 4.15, "band_gap_eV": 0.39, "gap_is_direct": false, "least_direct_gap_eV": 0.48, "density_g_per_cm3": 4.72, "volume_Å3_per_atom": 25.86, "magnetic_order": "none", "formation_energy_with_spin_orbit_eV_per_atom": -1.473, "band_gap_with_spin_orbit_eV": 0.34, "least_direct_gap_with_spin_orbit_eV": 0.47, "dimensions_of_bonding": 3, "is_polar": false, "nearest_neighbours_Å": {"Sn–Se": 2.62, "Ca–Se": 2.93}, "neighbours": {"Ca": "7 Se at 2.93 to 3.29 Å", "Sn": "6 Se (2 at 2.62 and 4 at 2.78 Å) [SnSe₆ octahedron, angles 84 to 96°]", "Se1": "2 Sn at 2.78 Å and 3 Ca (1 at 3.06, 1 at 3.09 and 1 at 3.29 Å)", "Se2": "1 Sn at 2.62 Å and 4 Ca at 2.93 Å"}, "lowest_mixture_of_other_formulas": [{"formula": "CaSe", "space_group": "Fm-3m", "share_of_atoms": 0.571, "formation_energy_eV_per_atom": -2.337, "structure_is_from": "the Materials Project"}, {"formula": "SnSe2", "space_group": "P-3m1", "share_of_atoms": 0.429, "formation_energy_eV_per_atom": -0.443, "structure_is_from": "the Materials Project"}], "energy_above_that_mixture_meV_per_atom": 49}, "notes_on_the_results": {"notes": ["With a gap as narrow as this crystal's, r²SCAN+rVV10 can put the wrong valley lowest, as it does in Ge.", "Through its 7 Se, Ca shares faces with 2 Ca, edges with 3 Ca and 4 Sn, and corners with 6 Ca and 2 Sn. Through its 6 Se, Sn shares edges with 8 Ca and 2 Sn, and corners with 4 Ca.", "Another structure of this formula, one built by analogy with a form of Ca₂SiSe₄, in space group Pnma, lies 12 meV per atom below the crystal. That structure has a formation energy of −1.488 eV per atom and 30.0 Å³ per atom, and is listed with 28 atoms in its primitive cell. On its own mesh of k-points, that structure's gap is 2.1 eV in r²SCAN+rVV10.", "No moments survive from a start with parallel spins.", "The band gap is indirect, from Γ to the zone-boundary point k = (0, 0, 0.5). The least direct gap lies at the zone-boundary point k = (0, 0, 0.5). Here k is in the reciprocal axes of the conventional cell.", "In r²SCAN+rVV10, a gap as narrow as this crystal's is often half the real one, or less."], "on_the_method": {"known_error": "On compounds with a large volume per atom in our tests, it missed measured formation enthalpies by 0.06 eV per atom and volumes by 1.7% on average. Its competing phases and elements may have used any of our builds. Put on one zero, their energies agreed within 0.13 meV per atom in nine of ten, but about one magnetic run in fifty ended in another state."}}, "run_times": {"relaxation_and_ground_state": ["The learned potential PET-MAD, first guess at the structure, which DFT may not use (14 atoms): 12 s on 4 vCPUs (AMD EPYC).", "r²SCAN+rVV10 single point, 3 runs (14 atoms): from 15 s (36 k-points) to 25 s (30 k-points, spin-polarised) on 4 vCPUs (AMD EPYC), summing to 62 s.", "r²SCAN+rVV10 relaxation (14 atoms, 60 k-points, 6 steps): 14 s on 16 vCPUs (AMD EPYC).", "r²SCAN+rVV10 single point with band energies, 2 runs (14 atoms, 60 k-points): 9 s (bands at 26 k-points) and 19 s (bands at 89 k-points) on 16 vCPUs (AMD EPYC).", "r²SCAN+rVV10 single point with band energies (14 atoms, 60 k-points, bands at 6 k-points): 16 s on 4 vCPUs (AMD EPYC).", "r²SCAN+rVV10+SOC single point with band energies (14 atoms, 36 k-points, bands at 13 k-points): 14 s on 16 vCPUs (AMD EPYC).", "Together these used 21 vCPU-minutes."]}}